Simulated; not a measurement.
{"material": "Ni(001) on LiF(001) (rock salt structure)", "family": "metal films on oxides and halides", "design": {"metal": "Ni(001)", "substrate": "LiF(001)"}, "interface": "Ni(001) on LiF(001) (rock salt structure)", "metal_structure": "fcc", "model": "A clean film on a clean face, at 0 K. It is strained to a common cell with at least six of its atoms to a layer, and never to a smaller one or a multiple of that, even where the two lattices match, so it usually meets the face at many different sites. The work of adhesion is the work to part them, or twice the metal's surface energy if that is less. The contact angle follows from it by the Young–Dupré equation.", "method": "r²SCAN+rVV10 with PAW at 450 eV, in the DFT code. The learned potential PET-MAD searched for the face's reconstruction and the film's placing, and DFT relaxed the lowest that it found, with the ceramic's lower half held and the film's outer layers rigid. There is no dipole correction. Each material's crystal and surface energy, and an insulator's band edges, were calculated once beforehand, and aren't among this design's timed runs.", "check_against_measurements": {"summary": "The work of adhesion was compared with published wetting, mostly read at second hand (Harding 1970, Ogino 1973, Li 1992, Gladkikh 2015, and others). Nearly all is of liquid drops, whose works were divided by 0.78, the median ratio of the liquids' measured tensions to the calculated surface energies. On 46 pairs, changes were 0.73 J/m² off, against 0.84 for predicting none, but changes of substrate alone were no better than predicting none, and Fe, Co and Ni on silica came out about 1 J/m² too low. So the least change is supported only for a change of metal. A single contact angle, fitted to all pairs, does better, at 0.60. Pairs that reacted in the laboratory were left out, though some are allowed here, such as Ti on MgO. The angle was not scored, and the height and the barrier are unchecked. Three pairs that were found later, on Y₂O₃ and BaTiO₃, were missed by 0.4 to 0.6 J/m², and leave those figures nearly as they are. Only 16 of the listed crystals were compared, so the rest are unchecked, as are films of Sb, Bi and compounds.", "properties": {"work of adhesion": {"bar": "missed, with an error in a change of 0.73 J/m² where at most 0.45 was allowed, and 73% of signs right where 80% were needed", "least_change_taken_as_resolved": "0.8 J/m²"}}, "failed": {"a work of adhesion's change between two substrates": "an error in a change of 0.68 J/m², against a bar of 0.45 and 0.60 for predicting no change"}}, "warnings": ["The pair was screened for reactions by a potential with no spin, which can miss this metal's."], "work_of_adhesion_J_per_m2": 0.42, "work_to_part_J_per_m2": 0.42, "work_to_part_before_sides_relax_J_per_m2": 0.61, "work_to_part_by_PET_MAD_J_per_m2": 0.25, "given_back_as_sides_relax_J_per_m2": {"film": 0.09, "ceramic": 0.1}, "contact_angle_degrees": 149, "metal_surface_energy_J_per_m2": 2.91, "ceramic_surface_energy_mean_of_both_faces_J_per_m2": 0.54, "first_layer_above_highest_ceramic_atom_angstrom": 2.38, "first_layer_to_nearest_ceramic_atom": {"Ni–F": {"least_angstrom": 2.14, "mean_angstrom": 2.93, "film_atoms": 12, "film_atoms_near_the_least": 2, "near_means_within_angstrom": 0.35}, "Ni–Li": {"least_angstrom": 2.81, "mean_angstrom": 2.99, "film_atoms": 12, "film_atoms_near_the_least": 12, "near_means_within_angstrom": 0.35}}, "in_the_top_angstrom_of_a_cell_of_the_bare_face": "1 F and 1 Li", "area_angstrom2": 71.0, "film_principal_strains": [0.0416, -0.054], "angle_as_laid_between_film_shortest_in_plane_bond_and_face_shortest_repeat_degrees": 33.7, "k_mesh": [3, 3, 1], "electron_barrier_with_HSE06_edges_eV": 6.11, "ceramic_HSE06_gap_on_its_mesh_eV": 11.8, "barrier_range_over_the_middle_atoms_eV": 0.32, "barrier_definition": "The bulk's HSE06 conduction edge, lined up on the electrostatic potential at the slab's middle atoms, less the slab's r²SCAN+rVV10 Fermi level. The range is the span of those atoms' line-ups. That span is between single sites of a thin, relaxed slab, and isn't the mean's error. In 173 test designs the innermost atoms alone moved the mean by at most about 0.25 eV.", "bulk_HSE06_and_r2SCAN_edges_seconds_on_16_CPUs": 9, "structure_relaxed_by_PET_MAD": {"cell_angstrom": [[-8.428, 0.0, 0.0], [-2.81, -8.428, 0.0], [0.0, 0.0, 26.908]], "elements": ["F", "F", "F", "F", "F", "F", "F", "F", "F", "Li", "Li", "Li", "Li", "Li", "Li", "Li", "Li", "Li", "F", "F", "F", "F", "F", "F", "F", "F", "F", "Li", "Li", "Li", "Li", "Li", "Li", "Li", "Li", "Li", "F", "F", "F", "F", "F", "F", "F", "F", "F", "Li", "Li", "Li", "Li", "Li", "Li", "Li", "Li", "Li", "F", "F", "F", "F", "F", "F", "F", "F", "F", "Li", "Li", "Li", "Li", "Li", "Li", "Li", "Li", "Li", "F", "F", "F", "F", "F", "F", "F", "F", "F", "Li", "Li", "Li", "Li", "Li", "Li", "Li", "Li", "Li", "Ni", "Ni", "Ni", "Ni", "Ni", "Ni", "Ni", "Ni", "Ni", "Ni", "Ni", "Ni", "Ni", "Ni", "Ni", "Ni", "Ni", "Ni", "Ni", "Ni", "Ni", "Ni", "Ni", "Ni", "Ni", "Ni", "Ni", "Ni", "Ni", "Ni", "Ni", "Ni", "Ni", "Ni", "Ni", "Ni", "Ni", "Ni", "Ni", "Ni", "Ni", "Ni", "Ni", "Ni", "Ni", "Ni", "Ni", "Ni"], "positions_angstrom": [[-7.024, -4.212, 5.5], [-7.024, -1.403, 5.5], [-4.215, -4.212, 5.5], [-4.215, -1.403, 5.5], [-7.024, -7.022, 5.5], [-1.405, -4.212, 5.5], [-1.405, -1.403, 5.5], [-4.215, -7.022, 5.5], [-9.834, -7.022, 5.5], [-8.428, -5.616, 5.559], [-8.428, -2.807, 5.559], [-5.619, -5.616, 5.559], [-5.619, -2.807, 5.559], [-8.428, -8.426, 5.559], [-2.809, -5.616, 5.559], [-2.809, -2.807, 5.559], [-5.619, -8.426, 5.559], [-2.809, -8.426, 5.559], [-8.428, -5.617, 7.512], [-8.428, -2.808, 7.512], [-5.619, -5.617, 7.512], [-5.619, -2.808, 7.512], [-8.428, -8.426, 7.512], [-2.809, -5.617, 7.512], [-2.809, -2.808, 7.512], [-5.619, -8.426, 7.512], [-2.809, -8.426, 7.512], [-7.023, -4.212, 7.5], [-7.023, -1.403, 7.5], [-4.214, -4.212, 7.5], [-4.214, -1.403, 7.5], [-7.023, -7.022, 7.5], [-1.404, -4.212, 7.5], [-1.404, -1.403, 7.5], [-4.214, -7.022, 7.5], [-9.833, -7.022, 7.5], [-7.024, -4.214, 9.497], [-7.024, -1.405, 9.497], [-4.214, -4.214, 9.497], [-4.214, -1.405, 9.497], [-7.024, -7.024, 9.497], [-1.405, -4.214, 9.497], [-1.405, -1.405, 9.497], [-4.214, -7.024, 9.497], [-9.833, -7.024, 9.497], [-8.428, -5.619, 9.497], [-8.428, -2.81, 9.497], [-5.619, -5.619, 9.497], [-5.619, -2.81, 9.497], [-5.619, 0.0, 9.497], [-2.81, -5.619, 9.497], [-2.81, -2.81, 9.497], [-2.81, 0.0, 9.497], [0.0, 0.0, 9.497], [-8.402, -5.598, 11.543], [-8.404, -2.828, 11.538], [-5.622, -5.572, 11.587], [-5.613, -2.853, 11.585], [-5.612, -0.004, 11.517], [-2.832, -5.597, 11.539], [-2.834, -2.828, 11.543], [-2.816, 0.01, 11.517], [-0.0, 0.003, 11.506], [-7.028, -4.208, 11.41], [-7.029, -1.395, 11.495], [-4.209, -4.216, 11.406], [-4.213, -1.4, 11.492], [-7.03, -7.025, 11.492], [-1.405, -4.212, 11.502], [-1.404, -1.398, 11.485], [-4.212, -7.029, 11.493], [-9.839, -7.028, 11.483], [-7.03, -4.15, 13.895], [-7.025, -1.387, 13.511], [-4.175, -4.264, 13.912], [-4.201, -1.408, 13.541], [-7.042, -7.012, 13.551], [-9.828, -4.212, 13.519], [-1.401, -1.399, 13.494], [-4.217, -7.032, 13.516], [-9.84, -7.022, 13.497], [-8.46, -5.646, 13.497], [-8.459, -2.782, 13.5], [-5.608, -5.67, 13.538], [-5.636, -2.747, 13.537], [-5.625, -0.002, 13.471], [-2.774, -5.644, 13.5], [-2.781, -2.779, 13.5], [-2.808, 0.007, 13.467], [-0.002, 0.002, 13.467], [-18.354, -12.379, 16.03], [-16.613, -10.785, 16.286], [-14.689, -9.467, 16.243], [-18.9, -15.763, 16.228], [-16.977, -14.442, 16.296], [-15.241, -12.851, 16.023], [-13.267, -11.559, 16.271], [-19.822, -10.169, 16.265], [-17.981, -8.729, 16.268], [-15.608, -16.502, 16.262], [-13.761, -15.068, 16.263], [-20.325, -13.67, 16.276], [-20.032, -11.947, 17.906], [-18.207, -10.525, 17.936], [-16.336, -9.085, 17.945], [-20.542, -15.413, 17.935], [-18.657, -14.019, 17.928], [-16.797, -12.616, 17.892], [-14.935, -11.216, 17.924], [-13.047, -9.821, 17.935], [-11.177, -8.402, 17.955], [-17.257, -16.146, 17.945], [-15.38, -14.712, 17.937], [-13.564, -13.283, 17.902], [-18.434, -12.266, 19.675], [-16.561, -10.862, 19.675], [-14.688, -9.457, 19.675], [-18.902, -15.778, 19.675], [-17.029, -14.374, 19.675], [-15.156, -12.969, 19.675], [-13.283, -11.564, 19.675], [-19.839, -10.159, 19.675], [-17.966, -8.755, 19.675], [-15.625, -16.481, 19.675], [-13.752, -15.076, 19.675], [-20.307, -13.671, 19.675], [-20.073, -11.915, 21.408], [-18.2, -10.51, 21.408], [-16.327, -9.106, 21.408], [-20.541, -15.427, 21.408], [-18.668, -14.022, 21.408], [-16.795, -12.618, 21.408], [-14.922, -11.213, 21.408], [-13.049, -9.808, 21.408], [-11.176, -8.403, 21.408], [-17.264, -16.13, 21.408], [-15.391, -14.725, 21.408], [-13.518, -13.32, 21.408]]}, "structure_relaxed_by_DFT": {"cell_angstrom": [[-8.428, 0.0, 0.0], [-2.81, -8.428, 0.0], [0.0, 0.0, 26.908]], "elements": ["F", "F", "F", "F", "F", "F", "F", "F", "F", "Li", "Li", "Li", "Li", "Li", "Li", "Li", "Li", "Li", "F", "F", "F", "F", "F", "F", "F", "F", "F", "Li", "Li", "Li", "Li", "Li", "Li", "Li", "Li", "Li", "F", "F", "F", "F", "F", "F", "F", "F", "F", "Li", "Li", "Li", "Li", "Li", "Li", "Li", "Li", "Li", "F", "F", "F", "F", "F", "F", "F", "F", "F", "Li", "Li", "Li", "Li", "Li", "Li", "Li", "Li", "Li", "F", "F", "F", "F", "F", "F", "F", "F", "F", "Li", "Li", "Li", "Li", "Li", "Li", "Li", "Li", "Li", "Ni", "Ni", "Ni", "Ni", "Ni", "Ni", "Ni", "Ni", "Ni", "Ni", "Ni", "Ni", "Ni", "Ni", "Ni", "Ni", "Ni", "Ni", "Ni", "Ni", "Ni", "Ni", "Ni", "Ni", "Ni", "Ni", "Ni", "Ni", "Ni", "Ni", "Ni", "Ni", "Ni", "Ni", "Ni", "Ni", "Ni", "Ni", "Ni", "Ni", "Ni", "Ni", "Ni", "Ni", "Ni", "Ni", "Ni", "Ni"], "positions_angstrom": [[-7.024, -4.212, 5.5], [-7.024, -1.403, 5.5], [-4.215, -4.212, 5.5], [-4.215, -1.403, 5.5], [-7.024, -7.022, 5.5], [-1.405, -4.212, 5.5], [-1.405, -1.403, 5.5], [-4.215, -7.022, 5.5], [-9.834, -7.022, 5.5], [-8.428, -5.616, 5.559], [-8.428, -2.807, 5.559], [-5.619, -5.616, 5.559], [-5.619, -2.807, 5.559], [-8.428, -8.426, 5.559], [-2.809, -5.616, 5.559], [-2.809, -2.807, 5.559], [-5.619, -8.426, 5.559], [-2.809, -8.426, 5.559], [-8.428, -5.617, 7.512], [-8.428, -2.808, 7.512], [-5.619, -5.617, 7.512], [-5.619, -2.808, 7.512], [-8.428, -8.426, 7.512], [-2.809, -5.617, 7.512], [-2.809, -2.808, 7.512], [-5.619, -8.426, 7.512], [-2.809, -8.426, 7.512], [-7.023, -4.212, 7.5], [-7.023, -1.403, 7.5], [-4.214, -4.212, 7.5], [-4.214, -1.403, 7.5], [-7.023, -7.022, 7.5], [-1.404, -4.212, 7.5], [-1.404, -1.403, 7.5], [-4.214, -7.022, 7.5], [-9.833, -7.022, 7.5], [-7.024, -4.214, 9.497], [-7.024, -1.405, 9.497], [-4.214, -4.214, 9.497], [-4.214, -1.405, 9.497], [-7.024, -7.024, 9.497], [-1.405, -4.214, 9.497], [-1.405, -1.405, 9.497], [-4.214, -7.024, 9.497], [-9.833, -7.024, 9.497], [-8.428, -5.619, 9.497], [-8.428, -2.81, 9.497], [-5.619, -5.619, 9.497], [-5.619, -2.81, 9.497], [-5.619, 0.0, 9.497], [-2.81, -5.619, 9.497], [-2.81, -2.81, 9.497], [-2.81, 0.0, 9.497], [0.0, 0.0, 9.497], [-8.401, -5.597, 11.499], [-8.404, -2.829, 11.491], [-5.62, -5.568, 11.545], [-5.613, -2.855, 11.542], [-5.612, -0.003, 11.469], [-2.83, -5.594, 11.493], [-2.832, -2.827, 11.498], [-2.814, 0.011, 11.47], [0.001, 0.003, 11.459], [-7.028, -4.208, 11.433], [-7.028, -1.391, 11.495], [-4.205, -4.213, 11.428], [-4.208, -1.395, 11.496], [-7.026, -7.027, 11.493], [-1.402, -4.211, 11.5], [-1.401, -1.394, 11.485], [-4.208, -7.032, 11.496], [-9.834, -7.03, 11.485], [-7.033, -4.168, 13.841], [-7.024, -1.392, 13.428], [-4.173, -4.235, 13.858], [-4.201, -1.406, 13.451], [-7.034, -7.012, 13.465], [-9.824, -4.21, 13.439], [-1.396, -1.395, 13.416], [-4.211, -7.024, 13.432], [-9.837, -7.024, 13.418], [-8.454, -5.65, 13.49], [-8.464, -2.776, 13.478], [-5.605, -5.675, 13.524], [-5.626, -2.738, 13.519], [-5.62, 0.003, 13.46], [-2.766, -5.642, 13.478], [-2.777, -2.769, 13.49], [-2.803, 0.007, 13.462], [0.003, 0.005, 13.467], [-18.375, -12.384, 15.977], [-16.624, -10.803, 16.31], [-14.704, -9.461, 16.263], [-18.908, -15.771, 16.252], [-16.99, -14.427, 16.315], [-15.241, -12.852, 15.98], [-13.275, -11.555, 16.293], [-19.819, -10.176, 16.277], [-17.991, -8.728, 16.279], [-15.623, -16.501, 16.276], [-13.794, -15.054, 16.277], [-20.34, -13.674, 16.294], [-20.039, -11.945, 17.923], [-18.216, -10.52, 17.959], [-16.346, -9.084, 17.959], [-20.555, -15.41, 17.938], [-18.67, -14.01, 17.923], [-16.808, -12.614, 17.904], [-14.944, -11.22, 17.927], [-13.055, -9.821, 17.938], [-11.188, -8.4, 17.963], [-17.268, -16.145, 17.96], [-15.396, -14.71, 17.96], [-13.575, -13.284, 17.922], [-18.445, -12.264, 19.716], [-16.572, -10.859, 19.716], [-14.699, -9.454, 19.716], [-18.913, -15.775, 19.716], [-17.04, -14.371, 19.716], [-15.167, -12.966, 19.716], [-13.294, -11.561, 19.716], [-19.85, -10.156, 19.716], [-17.977, -8.752, 19.716], [-15.635, -16.478, 19.716], [-13.762, -15.073, 19.716], [-20.318, -13.668, 19.716], [-20.084, -11.912, 21.45], [-18.211, -10.508, 21.45], [-16.338, -9.103, 21.45], [-20.552, -15.424, 21.45], [-18.679, -14.019, 21.45], [-16.806, -12.615, 21.45], [-14.933, -11.21, 21.45], [-13.06, -9.805, 21.45], [-11.187, -8.4, 21.45], [-17.274, -16.126, 21.45], [-15.401, -14.722, 21.45], [-13.528, -13.317, 21.45]]}, "notes_on_the_results": {"warnings": ["The ceramic's top, from which the height is taken, is at its highest F, and 0.37 Å above the bare face's. Of the atoms in its outer 1 Å, 2 of 9 F have risen by 0.36 to 0.37 Å. The rest have kept their heights within 0.1 Å."]}, "run_times": ["search of a film's placings with PET-MAD (138 atoms): 234 s on 16 vCPUs (AMD EPYC).", "r²SCAN+rVV10 relaxation of a slab (138 atoms): 783 s on 60 vCPUs (AMD EPYC).", "r²SCAN+rVV10 relaxation of a slab, 4 runs (48 to 90 atoms): 46 to 735 s each on 16 vCPUs (AMD EPYC, Intel Xeon).", "r²SCAN+rVV10 levels of a slab (138 atoms): 138 s on 60 vCPUs (AMD EPYC)."]}